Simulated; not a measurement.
{"formula": "Ca2FePtO6", "space_group": "C2/m", "property": "magnetic moments under pressure", "method": {"name": "r²SCAN+U (U = 2.5 eV on Fe), from cells of slightly less and more volume with the shape and atoms relaxed, at 0 K", "program": "dft", "known_error": "In our tests of r²SCAN on three strongly magnetic metals, the net moment's fall with pressure was within 12% of the measured one in two of them, but three times too small in YFe₂, and in 29 crystals whose d ln m/d ln V was 1 or more, another meta-GGA found no magnetic order in half, and typically differed by a factor of two in the rest."}, "notes": ["The values leave out spin–orbit coupling.", "The remaining notes are on the crystal's structure and ground state.", "r²SCAN+U can choose the wrong magnetic order, or give one to a crystal that really has none."], "caution": "The crystal's structure or ground state is in some doubt; see the notes after the results.", "values": {"log_moment_slope_with_log_volume": 0.57, "hydrostatic_bulk_modulus_GPa": 171}, "structure": {"cell": {"a": 9.426, "b": 5.439, "c": 5.498, "beta": 125.54}, "sites": [["Ca", "4i", 0.2496, 0, 0.7335], ["Fe", "2a", 0, 0, 0], ["Pt", "2d", 0, 0.5, 0.5], ["O", "4i", 0.2511, 0, 0.1535], ["O", "8j", 0.0549, 0.2495, 0.3053]], "relaxed_in": "r²SCAN+U (U = 2.5 eV on Fe)", "starting_structure": "a calculated one from the Alexandria database"}, "ground_state": {"method": "r²SCAN+U", "program": "dft", "energy_above_hull_meV_per_atom": 46, "magnetic_order": "antiferromagnetic"}, "notes_on_the_results": {"notes": ["With 2% less and more volume (steps of 0.02 in ln V), and the shape and atoms relaxed, in the same magnetic order, the pressure changes by +3.56 and −3.28 GPa, which is a bulk modulus of 171 GPa. Each 1% of volume changes a by 0.30%, b by 0.41% and c by 0.22%, and the angles too.", "The integral of the spin density's size, which is 0.50 μB per atom, changes by −1.18% when squeezed and by +1.10% when stretched, so d ln m/d ln V is 0.57.", "The remaining notes are on the crystal's structure and ground state.", "The crystal's relaxation began in space group R-3 with 10 atoms in the primitive cell, and didn't keep that symmetry.", "Another structure of this formula, one from Alexandria in space group P2_1/c, lies 25 meV per atom below the crystal.", "The crystal comes out as a metal with its U, which suits insulators: a U favours moments, and an order of charges or orbitals that would open a gap can be missed."]}, "run_times": {"this_property": ["r²SCAN+U relaxation in a fixed cell, 11 runs (20 atoms, 450 k-points, spin-polarised): from 98 s (1 step) to 3.9 min (4 steps) on 16 vCPUs, summing to 32 min."]}}